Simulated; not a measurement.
{"formula": "La3SbO4Cl4", "space_group": "Pmm2", "property": "refractive index and optical absorption", "method": {"name": "r²SCAN by independent particles, moved to HSE06's gap, without excitons, local fields, phonons or spin–orbit coupling", "program": "dft", "known_error": "In our tests on 54 crystals with direct gaps over 1.2 eV, it missed the refractive index measured below the gap by 3% on average, while Abbe numbers were about a quarter too high, and absorption near the edge was often only half the measured."}, "notes": ["If p, d or f levels of Sb form a band edge, spin–orbit coupling mixes them, which can brighten a weak or forbidden transition, though not one that parity forbids, and can shrink the spread between polarisations. r²SCAN misplaces the f levels of La, so the transitions from or to them are unreliable.", "Coordinates of k are in the reciprocal axes of the conventional cell.", "The remaining notes are on the crystal's structure and ground state.", "The gap in r²SCAN is typically 20 to 30% too narrow, by our tests."], "values": {"refractive_index_at_long_wavelengths": 2.03, "electronic_permittivity": 4.12, "refractive_index_at_589_nm": 2.07, "refractive_index_at_589_nm_by_polarisation": {"along a": 2.1, "along b": 2.09, "along c": 2.03}, "birefringence_at_long_wavelengths": 0.068, "birefringence_at_589_nm": 0.072, "abbe_number": 34, "onset_of_direct_absorption_at_1_per_μm_eV": 4.94, "onset_above_band_gap_eV": 0.24, "onset_of_direct_absorption_at_10_per_μm_eV": 5.35, "direct_absorption_at_589_nm_per_μm": 0, "efficiency_of_an_ideal_solar_cell_0.5_μm_thick_by_direct_absorption_percent": 0.0}, "structure": {"cell": {"a": 4.031, "b": 8.031, "c": 7.186}, "sites": [["La", "1a", 0, 0, 0], ["La", "2h", 0.5, 0.2495, 0.367], ["Sb", "1b", 0, 0.5, 0.0484], ["O", "1c", 0.5, 0, 0.1859], ["O", "1d", 0.5, 0.5, 0.1774], ["O", "2g", 0, 0.2693, 0.1845], ["Cl", "1a", 0, 0, 0.5315], ["Cl", "1b", 0, 0.5, 0.5397], ["Cl", "2h", 0.5, 0.2281, 0.8099]], "relaxed_in": "r²SCAN", "starting_structure": "a calculated one, made by putting other elements into a structure from the Materials Project or the Crystallography Open Database and relaxing it with the learned potential PET-OMat"}, "ground_state": {"method": "r²SCAN", "program": "dft", "energy_above_hull_meV_per_atom": 0, "magnetic_order": "none"}, "notes_on_the_results": {"notes": ["Every transition is moved up by 0.91 eV, which makes the least direct gap 4.76 eV, as in HSE06. The band gap in HSE06 is 4.70 eV, and without phonons nothing is absorbed between the two.", "The transition across r²SCAN's least direct gap, at the zone-boundary point k = (0, 0, 0.5), is weak: its Kane energy 2|p|²/m is 0.03 eV, as a mean over polarisations (0.00 along a, 0.00 along b and 0.08 along c). The first transition at that point whose mean Kane energy is 1 eV or more lies 0.29 eV higher.", "Some polarisation reaches 1 per μm at 4.91 eV, and at 5.03 eV all of them do, a spread of 0.12 eV. By axis, it is first reached at 5.03 eV along a, 4.91 eV along b and 4.94 eV along c.", "Up to 12 eV, the mean ε₂, smoothed by 0.1 eV, has peaks of 5.9 at 7.0 eV and 6.5 at 9.6 eV.", "The onsets share the error of HSE06's gap. In our tests on crystals other than halides to which it gave 4 to 6 eV, HSE06 missed 14 measured band gaps by 0.4 eV on average, nearly always too narrow, and 28 edges of absorption by as much, either way.", "The remaining notes are on the crystal's structure and ground state.", "An estimate puts this formula's other structure higher. It rests on a stored DFT result in the DFT code's r²SCAN+D3, shifted by a fit to the scale of the DFT code's r²SCAN. Only the shift depends on a structure that a learned potential relaxed."]}, "run_times": {"this_property": ["HSE06 single point with band energies (12 atoms, 45 k-points, bands at 6 k-points): 33 s on 16 vCPUs (Intel Xeon).", "r²SCAN single point with independent-particle optics (12 atoms, 72 k-points, 132 bands, k·p interpolation between the k-points): 62 s on 4 vCPUs (AMD EPYC).", "r²SCAN single point with independent-particle optics (12 atoms, 72 k-points, 1 k-point for the optics, 61 empty bands): 20 s on 4 vCPUs (AMD EPYC).", "Together these used 14 vCPU-minutes."]}}